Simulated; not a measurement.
{"formula": "Ni3AsS", "space_group": "Pmc2_1", "property": "relaxed structure and formation energy", "method": {"name": "r²SCAN", "program": "dft", "known_error": "On compounds other than oxides and halides in our tests, it missed measured formation enthalpies by 0.06 eV per atom and volumes by 1.6% on average. Its competing phases and elements may have used any of our builds. Put on one zero, their energies agreed within 0.13 meV per atom in nine of ten, but about one magnetic run in fifty ended in another state."}, "notes": ["A learned potential took the relaxation's first steps, and DFT finished it. No distortion of lower symmetry was looked for, except any that an order of spins or orbitals brings, so the crystal may be unstable against one.", "The hull is built from a list of measured and predicted phases of these elements, in the same method. Most of those were relaxed by a learned potential and then loosely by DFT, which in a few left the potential's cell as it was.", "In our tests the cohesive energies of 22 transition metals missed by 0.4 eV per atom on average, and a compound carries its elements' errors in proportion.", "The states at the Fermi level are averaged over about 0.1 eV.", "A label such as Ni1 counts that element's sites, in the structure's order.", "Our list of phases has no other structure of this formula, so none was compared.", "This is the lowest state found from nine collinear starts."], "caution": "Some of these results are doubtful; see the notes after them.", "structure": {"cell": {"a": 3.645, "b": 6.471, "c": 5.835}, "sites": [["Ni", "2a", 0, 0.0876, 0], ["Ni", "2a", 0, 0.3178, 0.4043], ["Ni", "2b", 0.5, 0.1955, 0.672], ["As", "2b", 0.5, 0.1469, 0.2652], ["S", "2a", 0, 0.3646, 0.7763]], "relaxed_in": "r²SCAN", "before_relaxation": {"source": "a calculated one from the Alexandria database", "space_group": "Pmc2_1", "cell": {"a": 3.704, "b": 6.533, "c": 5.833}, "sites": [["Ni", "2a", 0, 0.0863, 0], ["Ni", "2a", 0, 0.3173, 0.4043], ["Ni", "2b", 0.5, 0.1982, 0.6762], ["As", "2b", 0.5, 0.1476, 0.2635], ["S", "2a", 0, 0.365, 0.7783]]}}, "values": {"formation_energy_eV_per_atom": -0.322, "energy_above_hull_meV_per_atom": 42, "cohesive_energy_eV_per_atom": 4.28, "band_gap_eV": 0.0, "states_at_fermi_level_per_eV_per_atom": 0.73, "unenhanced_sommerfeld_coefficient_mJ_per_K2_per_mol_of_atoms": 1.73, "density_g_per_cm3": 6.83, "volume_Å3_per_atom": 13.77, "magnetic_order": "none", "dimensions_of_bonding": 3, "is_polar": true, "nearest_neighbours_Å": {"Ni–S": 2.19, "Ni–As": 2.28}, "neighbours": {"Ni1": "1 S at 2.22 Å, 4 As (2 at 2.42 and 2 at 2.74 Å) and 6 Ni at 2.68 to 2.79 Å", "Ni2": "2 S at 2.19 Å, 2 As at 2.28 Å and 4 Ni (2 at 2.53, 1 at 2.68 and 1 at 2.79 Å) [NiS₂As₂ tetrahedron, angles 102 to 115°]", "Ni3": "2 S at 2.21 Å, 2 As at 2.28 and 2.39 Å and 6 Ni (2 at 2.53, 2 at 2.73 and 2 at 2.77 Å) [NiS₂As₂ tetrahedron, angles 96 to 115°]", "As": "8 Ni (6 at 2.28 to 2.42 and 2 at 2.74 Å)", "S": "5 Ni (2 at 2.19, 2 at 2.21 and 1 at 2.22 Å)"}, "lowest_mixture_of_other_formulas": [{"formula": "Ni3S2", "space_group": "R32", "share_of_atoms": 0.5, "formation_energy_eV_per_atom": -0.432, "structure_is_from": "the Materials Project"}, {"formula": "Ni11As8", "space_group": "P4_12_12", "share_of_atoms": 0.417, "formation_energy_eV_per_atom": -0.309, "structure_is_from": "the Materials Project"}, {"formula": "Ni12As5", "space_group": "I4/m", "share_of_atoms": 0.083, "formation_energy_eV_per_atom": -0.224, "structure_is_by_analogy": true}], "energy_above_that_mixture_meV_per_atom": 42}, "notes_on_the_results": {"notes": ["In a separate calculation of its elastic constants at 0 K, a strain lowered the structure's energy, so it came out mechanically unstable. These values are for it undistorted.", "Through its 4 As and 1 S, Ni1 shares edges with 10 Ni, and corners with 12 Ni (Ni–S/As–Ni 118 to 155°). Through its 2 As and 2 S, Ni2 shares edges with 4 Ni, and corners with 14 Ni (Ni–As/S–Ni 106 to 155°). Through its 2 As and 2 S, Ni3 shares edges with 6 Ni, and corners with 10 Ni (Ni–S/As–Ni 111 to 131°).", "The formation energy is relative to ferromagnetic fcc Ni, black As (not its usual form) and orthorhombic S₈.", "The relaxed crystal is itself among the listed phases, one from Alexandria."]}, "run_times": {"relaxation_and_ground_state": ["The learned potential PET-OMat, first guess at the structure, which DFT may not use (10 atoms): 10 s on 4 vCPUs (AMD EPYC).", "r²SCAN single point, 9 runs (10 atoms): from 10 s (72 k-points, spin-polarised) to 44 s (660 k-points) on 4 vCPUs (AMD EPYC), summing to 4.1 min.", "r²SCAN single point, 5 runs (10 atoms, spin-polarised): from 16 s to 34 s (both of those: 224 k-points, light settings) on 16 vCPUs (AMD EPYC), summing to 2.1 min.", "r²SCAN relaxation, 2 runs (10 atoms, 280 k-points, spin-polarised, 6 steps): 26 to 29 s each on 16 vCPUs (AMD EPYC).", "r²SCAN single point with band energies (10 atoms, 320 k-points, bands at 282 k-points): 14 s on 16 vCPUs (AMD EPYC).", "Together these used 70 vCPU-minutes."]}}